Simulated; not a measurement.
{"formula": "Hf(HPO4)2·H2O", "space_group": "P2_1/c", "property": "point defect", "of": {"defect": "S on O's site", "site": ["O", "4e", 0.2719, 0.722, 0.7658]}, "method": {"name": "r²SCAN+rVV10 supercell at one k-point, searched from several starting structures in PBEsol, corrected for its size, and set against HSE06's band edges", "program": "VASP 6.6.1, with our DFT code for the band edges and the permittivity, and pydefect 0.10.1 for the correction"}, "notes": ["An electron that might trap itself beside it wasn't sought. Only the nearest neighbours are listed, so longer bonds may be left out.", "The remaining notes are on the crystal's structure and ground state.", "The gap in r²SCAN+rVV10 is typically 20 to 30% too narrow, by our tests."], "caution": "Some of these results are doubtful; see the notes after them.", "structure": {"cell": {"a": 8.872, "b": 5.125, "c": 16.065, "beta": 111.76}, "sites": [["Hf", "4e", 0.2412, 0.2498, 0.4892], ["H", "4e", 0.16, 0.1012, 0.2437], ["H", "4e", 0.2073, 0.6189, 0.2508], ["H", "4e", 0.3251, 0.77, 0.3305], ["H", "4e", 0.4286, 0.7416, 0.7302], ["P", "4e", -0.0057, 0.7502, 0.3845], ["P", "4e", 0.4779, 0.757, 0.6074], ["O", "4e", 0.0476, 0.0296, 0.9112], ["O", "4e", 0.0933, 0.2416, 0.7207], ["O", "4e", 0.1243, 0.1554, 0.5737], ["O", "4e", 0.138, 0.5642, 0.9068], ["O", "4e", 0.2719, 0.722, 0.7658], ["O", "4e", 0.3336, 0.5785, 0.5622], ["O", "4e", 0.3704, 0.1668, 0.908], ["O", "4e", 0.437, 0.0377, 0.5737], ["O", "4e", 0.4769, 0.2459, 0.7893]], "relaxed_in": "r²SCAN+rVV10", "starting_structure": "a calculated one from the Materials Project"}, "values": {"stable_charges": null, "transition_levels": null, "formation_energy_with_fermi_level_at_valence_band_top_eV": null, "formation_energy_with_fermi_level_in_mid_gap_eV": null}, "ground_state": {"method": "r²SCAN+rVV10", "program": "our DFT code", "energy_above_hull_meV_per_atom": 0, "magnetic_order": "none"}, "notes_on_the_results": {"notes": ["Charges from +4 to −2 were calculated, in a supercell of 128 atoms whose images lie 10.2 Å apart. There, at one mean-value k-point, away from Γ, VASP relaxed 24 defect structures with PBEsol, and then, with r²SCAN+rVV10, the best at each charge that the defect held. A relaxation stops, often at its first step in the second functional, once it is predicted to gain under 4 meV more in the first or 8 meV in the second, and that gain is counted. One that runs out of steps may have up to 50 meV left. The size correction (after Kumagai and Oba) uses a static permittivity of 5.3 to 7.5 by axis. Of three sites it is on the one that is lowest at a charge of 0, by 0.65 and 0.71 eV in PBEsol. Its other charges were started only there, and on another site its levels may differ. Of the nine sites that O has, only three were calculated.", "The band edges are HSE06's, by our DFT code, 7.7 eV apart. Aligned by the mean electrostatic potential, HSE06's valence-band top lies 0.85 eV below r²SCAN+rVV10's, and its conduction-band bottom 0.52 eV above r²SCAN+rVV10's, whose gap is 6.31 eV with the supercell's settings. These values leave out spin–orbit coupling, which narrows the ground state's gap by 0.05 eV. Unless it is said below, a deep level stays put while those edges move, so its depth changes by that edge's shift.", "The defect's levels aren't settled, since at a charge of +4, +3, +2, +1 and −2 a run didn't finish or didn't settle.", "The study goes on without counting those runs of the defect, so none of the numbers below is settled. That leaves no calculated state at a charge of +4, +3 and −2, though one there may be stable. It may lie far lower, so any formation energy below may be far too high, and any charge beyond those that were calculated is a guess. As the Fermi level rises through the gap, the defect's charge goes from +2 to 0. (+2/0) lies 2.02 eV above the valence-band top and 5.66 eV below the conduction-band bottom. It takes more than one electron at once (negative U), and there the charge +1 lies 0.14 eV higher.", "At a charge of 0, it has 2 H at 1.35 Å, where O had 2 H at 0.97 Å. At a charge of +2, it has 1 H at 1.35 Å, where O had 2 H at 0.97 Å (of which 1 H is now 2.27 Å away), and lies 1.0 Å off the site, and 4 H atoms have moved 1.0 to 1.3 Å off their sites.", "Formation energy, not settled: 1.02 eV with the Fermi level in mid-gap (−3.02 eV at the valence-band top and 1.02 eV at the conduction-band bottom), under the conditions of growth that favour the defect most, with chemical potentials, counted from the elements at 0 K, of 0.00 eV for S and −1.87 eV for O, in equilibrium with H₂ gas at 1000 K and 1 bar, elemental S and solid HfP₂O₇ from the Materials Project. Where the energy is below zero, the defect would form until it had moved the Fermi level.", "At a charge of +2 the defect can capture an electron from the conduction-band bottom, which frees 5.52 eV. Its luminescence isn't settled, since its levels aren't, so these numbers are only for information. The atoms then move, by 7.9 amu^½ Å in mass-weighted distance, and give 3.58 eV to phonons, so the emission peaks at 1.94 eV. Of that relaxation, 0.30 eV is the correction for the cell's size, mostly for the ions' polarisation beyond it. The motion and its forces are only those within the cell. By the forces that set off that motion, the phonons' mean energy is 69 meV, and so the Huang–Rhys factor is 52. That makes the band 1.17 eV wide at half its height in the cold, and 1.26 eV at 300 K. The two states' parabolas cross 0.26 eV up, which is the classical barrier to capture without light. Any error in HSE06's gap passes into these energies. This capture is at the level (+2/+1), 2.15 eV above the valence-band top and 5.52 eV below the conduction-band bottom. That isn't among the levels above, since the state at a charge of +1 misses being stable by 0.14 eV where it comes nearest. In that state, with one unpaired electron and 84% of the atoms' spin on one S, it has 1 H at 1.35 Å, where O had 2 H at 0.97 Å (of which 1 H is now 2.13 Å away), and lies 0.3 Å off the site, and 3 H atoms have moved 1.0 to 1.3 Å off their sites.", "At a charge of +4, +3, +2, +1 and −2 at least one starting structure didn't settle, or rearranged the whole cell, and is left out."], "on_the_method": {"known_error": "This sort of defect wasn't checked systematically, but donors' levels deeper than 0.1 eV were 0.4 eV from measured ones on average, and anion vacancies' 0.6 eV; formation energies were 0.5 eV off for Schottky and Frenkel pairs, nearly all in halides, and a like calculation of neutral oxygen vacancies was 0.8 eV off."}}, "run_times": {"this_property": ["Our DFT code, r²SCAN single point, 2 runs (64 atoms): 12 s (18 k-points) and 21 s (60 k-points) on 16 vCPUs (AMD EPYC).", "Our DFT code, r²SCAN single point with band energies, 3 runs (64 atoms): from 10 s (30 k-points, bands at 4 k-points) to 25 s (18 k-points, bands at 21 k-points) on 16 vCPUs (AMD EPYC), summing to 55 s.", "Our DFT code, HSE06 single point with band energies (64 atoms, 8 k-points, bands at 1 k-point): 4.8 min on 16 vCPUs (AMD EPYC).", "Our DFT code, r²SCAN DFPT Γ-point phonons, permittivity and Born charges with their ground state (64 atoms, 18 k-points): 85 min on 16 vCPUs (AMD EPYC).", "pydefect, finite-size charge corrections, 11 runs: 2 to 3 s each on 4 vCPUs, summing to 25 s.", "Its runs, timed or not, include those on the perfect crystal, and any on an element, but not those behind its hull of competing phases."]}}